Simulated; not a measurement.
{"series": "Crystals of M(hfac)2 (hfac is FC(F)(F)C(=O)C=C([O-])C(F)(F)F)", "what_changes": "the metal M, or the crystal's form", "about": "These values are gathered from the members' own records, and the series may have further members that aren't given here. A pair of members is compared in the methods that have both. The methods disagree on it if two put it in opposite orders, each by more than any stated margin, and it's otherwise too close to tell if one is within that margin. Signs are counted likewise. A percentage is null where the mean size is within the margin. Agreement between methods doesn't show that they're right.", "quantities": [{"quantity": "the static energy of sublimation, in kJ/mol", "methods_and_checks": ["Plane-wave PAW DFT in VASP 6.6.1, at 520 eV, without spin–orbit coupling. rev-vdW-DF2 relaxed the crystal, with its cell and in its starting symmetry unless a mode at Γ proved clearly unstable, and the free molecule. r²SCAN-D4, r²SCAN+rVV10 and, in all but the dearest crystals, PBE0-D4 are single points on those structures. The compound is taken to stay this crystal and to evaporate whole: melting, other crystal forms, the loss of a ligand and decomposition weren't calculated, so a value doesn't show that it can be sublimed. In a check against measurements, rev-vdW-DF2 met our marks for enthalpies and temperatures, but missed our mark for changes between like compounds. They're mostly halides, carbonyls, cyclopentadienyls and β-diketonates, with no amide or alkoxide. Some vibrations, single points and gases' shapes were redone after its first scores. On 69 measured crystals the enthalpy's mean error was 13% in rev-vdW-DF2, 13% in r²SCAN-D4, 19% in r²SCAN+rVV10 and 11% in PBE0-D4, with biases of +8%, +3%, +17% and +3%. Part of that is the measurements', as two of one compound differ by 13% on average, in the 39 that have several. In rev-vdW-DF2 the change between 92 like pairs was off by 14 kJ/mol (81% of its mean size), with the right sign in 40 of the 53 changes of 10 kJ/mol or more. On 29, the kelvins at which a measured pressure is reached were off by 8%, 12%, 8% and 12%, in that order of methods, and the pressures by a mean 1.0, 1.6, 1.0 and 1.7 powers of ten. For the 16 metal-organics, hypothetical packings included, log10 of the calculated pressure over the measured one averaged +1.2, +1.9, +0.1 and +2.4, and 9 M(acac)3's entropies of sublimation were 12 to 20% too high, which r²SCAN+rVV10's high enthalpies offset. Hypothetical packings were off by 24% in 25 enthalpies and 15% in 6 temperatures, in rev-vdW-DF2. The worst temperature, ZrBr4's, was off by -44%."], "members": [{"member": "Fe(hfac)2 in C2/c, COD 4306497", "rev-vdW-DF2": 108.4, "r²SCAN-D4": 114.7, "r²SCAN+rVV10": 137.2, "PBE0-D4": 102.4}, {"member": "Cu(hfac)2 in P-1, COD 4318916", "note": "Free Cu(hfac)2 has 3 modes under 15 cm⁻¹ in size. Unless it's only a group's turning, such a mode swings too far in the harmonic model, and each may overstate the pressure two to four times.", "rev-vdW-DF2": 112.7, "r²SCAN-D4": 120.4, "r²SCAN+rVV10": 144.7, "PBE0-D4": 104.2}, {"member": "Zn(hfac)2 in C2/c, COD 4111666", "note": "Free Zn(hfac)2 has 3 modes under 15 cm⁻¹ in size. Unless it's only a group's turning, such a mode swings too far in the harmonic model, and each may overstate the pressure two to four times.", "rev-vdW-DF2": 109.7, "r²SCAN-D4": 113.8, "r²SCAN+rVV10": 137.4, "PBE0-D4": 98.1}], "agreement": {"margin": 2.0, "all methods": {"on_each_member's_sign": {"agree": 3, "disagree": 0}, "on_each_pair's_order": {"agree": 1, "disagree": 0, "too_close_to_tell": 2}}, "r²SCAN-D4 against rev-vdW-DF2": {"on_each_member's_sign": {"agree": 3, "disagree": 0}, "on_each_pair's_order": {"agree": 2, "disagree": 0, "too_close_to_tell": 1}, "mean_difference": 6.03, "mean_absolute_difference_as_percent_of_the_mean_size": 5.5, "mean_absolute_difference_in_changes_between_members_as_percent_of_their_mean_size": 83.7}, "r²SCAN+rVV10 against rev-vdW-DF2": {"on_each_member's_sign": {"agree": 3, "disagree": 0}, "on_each_pair's_order": {"agree": 2, "disagree": 0, "too_close_to_tell": 1}, "mean_difference": 29.5, "mean_absolute_difference_as_percent_of_the_mean_size": 26.8, "mean_absolute_difference_in_changes_between_members_as_percent_of_their_mean_size": 100.0}, "PBE0-D4 against rev-vdW-DF2": {"on_each_member's_sign": {"agree": 3, "disagree": 0}, "on_each_pair's_order": {"agree": 1, "disagree": 0, "too_close_to_tell": 2}, "mean_difference": -8.7, "mean_absolute_difference_as_percent_of_the_mean_size": 7.9, "mean_absolute_difference_in_changes_between_members_as_percent_of_their_mean_size": 130.2}}}, {"quantity": "the temperature at which the crystal's vapour pressure is 133 Pa, in K", "methods_and_checks": ["Plane-wave PAW DFT in VASP 6.6.1, at 520 eV, without spin–orbit coupling. rev-vdW-DF2 relaxed the crystal, with its cell and in its starting symmetry unless a mode at Γ proved clearly unstable, and the free molecule. r²SCAN-D4, r²SCAN+rVV10 and, in all but the dearest crystals, PBE0-D4 are single points on those structures. The compound is taken to stay this crystal and to evaporate whole: melting, other crystal forms, the loss of a ligand and decomposition weren't calculated, so a value doesn't show that it can be sublimed. Every method shares rev-vdW-DF2's harmonic vibrations. The crystal has no thermal expansion or disorder, which overstates the entropy of sublimation and the pressure. The gas is ideal, with one conformer and any mirror image. Above its melting point the real pressure is the liquid's, which is lower. In a check against measurements, rev-vdW-DF2 met our marks for enthalpies and temperatures, but missed our mark for changes between like compounds. They're mostly halides, carbonyls, cyclopentadienyls and β-diketonates, with no amide or alkoxide. Some vibrations, single points and gases' shapes were redone after its first scores. On 69 measured crystals the enthalpy's mean error was 13% in rev-vdW-DF2, 13% in r²SCAN-D4, 19% in r²SCAN+rVV10 and 11% in PBE0-D4, with biases of +8%, +3%, +17% and +3%. Part of that is the measurements', as two of one compound differ by 13% on average, in the 39 that have several. In rev-vdW-DF2 the change between 92 like pairs was off by 14 kJ/mol (81% of its mean size), with the right sign in 40 of the 53 changes of 10 kJ/mol or more. On 29, the kelvins at which a measured pressure is reached were off by 8%, 12%, 8% and 12%, in that order of methods, and the pressures by a mean 1.0, 1.6, 1.0 and 1.7 powers of ten. For the 16 metal-organics, hypothetical packings included, log10 of the calculated pressure over the measured one averaged +1.2, +1.9, +0.1 and +2.4, and 9 M(acac)3's entropies of sublimation were 12 to 20% too high, which r²SCAN+rVV10's high enthalpies offset. Hypothetical packings were off by 24% in 25 enthalpies and 15% in 6 temperatures, in rev-vdW-DF2. The worst temperature, ZrBr4's, was off by -44%."], "members": [{"member": "Cu(hfac)2 in P-1, COD 4318916", "note": "Free Cu(hfac)2 has 3 modes under 15 cm⁻¹ in size. Unless it's only a group's turning, such a mode swings too far in the harmonic model, and each may overstate the pressure two to four times.", "rev-vdW-DF2": 333.0, "r²SCAN-D4": 357.0, "r²SCAN+rVV10": 434.0, "PBE0-D4": 306.0}, {"member": "Zn(hfac)2 in C2/c, COD 4111666", "note": "Free Zn(hfac)2 has 3 modes under 15 cm⁻¹ in size. Unless it's only a group's turning, such a mode swings too far in the harmonic model, and each may overstate the pressure two to four times.", "rev-vdW-DF2": 342.0, "r²SCAN-D4": 356.0, "r²SCAN+rVV10": 434.0, "PBE0-D4": 304.0}], "agreement": {"margin": 5.0, "all methods": {"on_each_member's_sign": {"agree": 2, "disagree": 0}, "on_each_pair's_order": {"agree": 0, "disagree": 0, "too_close_to_tell": 1}}, "r²SCAN-D4 against rev-vdW-DF2": {"on_each_member's_sign": {"agree": 2, "disagree": 0}, "on_each_pair's_order": {"agree": 0, "disagree": 0, "too_close_to_tell": 1}, "mean_difference": 19.0, "mean_absolute_difference_as_percent_of_the_mean_size": 5.6, "mean_absolute_difference_in_changes_between_members_as_percent_of_their_mean_size": 111.1}, "r²SCAN+rVV10 against rev-vdW-DF2": {"on_each_member's_sign": {"agree": 2, "disagree": 0}, "on_each_pair's_order": {"agree": 0, "disagree": 0, "too_close_to_tell": 1}, "mean_difference": 96.5, "mean_absolute_difference_as_percent_of_the_mean_size": 28.6, "mean_absolute_difference_in_changes_between_members_as_percent_of_their_mean_size": 100.0}, "PBE0-D4 against rev-vdW-DF2": {"on_each_member's_sign": {"agree": 2, "disagree": 0}, "on_each_pair's_order": {"agree": 0, "disagree": 0, "too_close_to_tell": 1}, "mean_difference": -32.5, "mean_absolute_difference_as_percent_of_the_mean_size": 9.6, "mean_absolute_difference_in_changes_between_members_as_percent_of_their_mean_size": 122.2}}}]}